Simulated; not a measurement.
{"formula": "Zr4CoNiBi2", "space_group": "Pm", "property": "orbital make-up of the electronic states", "method": {"name": "r²SCAN, with Löwdin's projections of the states", "program": "our DFT code", "known_error": "In our tests on 61 crystals, our DFT code and VASP agreed within 0.05 eV on a centre and 1 point on a share nine times in ten, but another choice of orbitals often changes a share by 10 to 60% of itself, and typically moves a centre by 0.1 eV, or by 0.3 for an early metal's d and 0.7 for a metal's p."}, "notes": ["Our DFT code projects the states on free atoms' orbitals, made orthogonal by Löwdin's method, and our own script averages over energy, so counts and shares are approximate.", "A shell's centre is the mean energy of the middle 80% of its filled states, over all its element's atoms, and its marks are the means around their 10% and 90% points. Its count includes its share of the bonds, so a formally empty shell has one too.", "Energies are from the Fermi level, and states are counted down to −12 eV, or −17 for Zr 4d, Bi 6s and Bi 6p. A shell may have gaps between its marks, so its centre is a mean and needn't be a level. Weight in a distant band can pull a mark far out, and the centre too.", "Densities of states are of both spins, and are converged to about 5%, except beside narrow peaks and in dips. Those at the Fermi level are averaged over about 0.1 eV, so beside a steep edge they take in its tail.", "The rest of the states lies in shells that aren't named, such as most elements' outer s, or in no orbital, as between the atoms. Most metals' empty p shells aren't projected on, so their neighbours' counts and shares take in part of that weight.", "These states are calculated without spin–orbit coupling, which would split Bi 6p.", "The remaining notes are on the crystal's structure and ground state.", "r²SCAN puts the magnetic metals Cr, Fe and Co too low in energy beside many of their compounds, so one that has been made can seem unstable, most of all where that element is among its competing phases.", "r²SCAN can give a metal moments that are too large, or that the real one lacks, and can choose the wrong order."], "structure": {"cell": {"a": 5.795, "b": 3.827, "c": 7.89, "beta": 107.28}, "sites": [["Zr", "1a", 0, 0, 0], ["Zr", "1a", 0.3977, 0, 0.4569], ["Zr", "1b", 0.076, 0.5, 0.6509], ["Zr", "1b", 0.4723, 0.5, 0.1017], ["Co", "1a", 0.3394, 0, 0.8509], ["Ni", "1b", 0.1262, 0.5, 0.259], ["Bi", "1a", 0.8466, 0, 0.3424], ["Bi", "1b", 0.6257, 0.5, 0.7626]], "relaxed_in": "r²SCAN", "starting_structure": "a calculated one from the Open Quantum Materials Database"}, "values": {"filled_shells": {"Zr 4d": {"electrons_per_atom": 3.1, "centre_eV": -1.99, "lower_mark_eV": -4.6, "upper_mark_eV": -0.4}, "Co 3d": {"electrons_per_atom": 7.8, "centre_eV": -2.29, "lower_mark_eV": -3.4, "upper_mark_eV": -1.1}, "Ni 3d": {"electrons_per_atom": 8.8, "centre_eV": -2.34, "lower_mark_eV": -3.1, "upper_mark_eV": -1.3}, "Bi 6s": {"electrons_per_atom": 1.6, "centre_eV": -11.8, "lower_mark_eV": -12.3, "upper_mark_eV": -8.8}, "Bi 6p": {"electrons_per_atom": 3.7, "centre_eV": -3.48, "lower_mark_eV": -5.3, "upper_mark_eV": -1.2}}, "states_at_the_fermi_level_per_eV_per_atom": 0.59, "mean_states_per_eV_per_atom_in_ranges_from_the_fermi_level": {"−1.5 to 0 eV": 0.76, "−0.3 to 0 eV": 0.66, "0 to 0.3 eV": 0.66, "0 to 1.5 eV": 0.7}, "shares_at_the_fermi_level_percent": {"Zr 4d": 65, "Ni 3d": 12, "Co 3d": 9, "Bi 6p": 5, "the rest": 8}, "states_at_the_fermi_level_per_eV_per_atom_of_its_element": {"Zr 4d": 0.77, "Co 3d": 0.42, "Ni 3d": 0.58, "Bi 6s": 0.008, "Bi 6p": 0.12}}, "ground_state": {"method": "r²SCAN", "program": "our DFT code", "energy_above_hull_meV_per_atom": 85, "magnetic_order": "antiferromagnetic"}, "notes_on_the_results": {"notes": ["Within 1.5 eV of the Fermi level the density of states, per eV and atom and averaged over about 0.1 eV, is highest (1.36) at the lower end of that range. Within 1.5 eV of the Fermi level it is lowest (0.59) at +1.15 eV."]}, "run_times": {"this_property": ["Our DFT code, r²SCAN single point with density of states (16 atoms, 180 k-points, 1,089-point k-mesh for the density of states, spin-polarised): 4.3 min on 16 vCPUs (AMD EPYC)."]}}